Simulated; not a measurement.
{"formula": "SrAu4Sn12", "space_group": "Im-3", "property": "optical response and colour of a metal", "method": {"name": "r²SCAN", "program": "dft", "known_error": "In our tests on 21 metals, its reflectance near 633 nm missed the measured one by 4 percentage points in the median, but by 19 to 28 in copper, TiN and AuAl₂, and in an earlier test by 38 in VN."}, "notes": ["The spectrum is that of independent particles, without local fields or spin–orbit coupling. The free electrons' damping isn't calculated, but taken as 0.1 eV. The transitions between bands are smeared by 0.1 eV, and their lifetimes, which would smooth peaks and dips, are left out.", "A reflectance is a flat surface's at normal incidence, and the colour is that of its mirror reflection in daylight. They and ε are means over polarisations. The film is free-standing and has that mean ε, and the sunlight is AM1.5G. The sphere is far smaller than the wavelength, and a value for a range is a mean over photon energy.", "r²SCAN puts the filled d bands of Au too high, so any transitions from them begin too low, in a true metal by some tenths of an eV.", "The lowest plasmon is taken as the first energy at which ε₁ rises through zero with an ε₂ under 2, or under 5 if that zero is sharp. The strongest peak of energy loss can lie far higher. Over 8 eV ε₁ often grazes zero, so the plasmon can be many eV wide, and another zero could have counted. Its energy hasn't been tested against measurement.", "The remaining notes are on the crystal's structure and ground state.", "r²SCAN puts grey tin, the reference for Sn, about 0.1 eV per atom too far below white tin, the metal (against the real difference in Mehl et al., arXiv:2010.07168). So a metal's formation energy can be about 0.1 eV too high for each Sn atom, as our fit to measured intermetallics also finds, with a wide scatter. That changes its energy above the hull only where elemental Sn is a competing phase."], "values": {"unscreened_plasma_energy_of_free_electrons_eV": 3.07, "lowest_plasmon_eV": 12.58, "interband_onset_eV": null, "reflectance_percent": {"450 nm": 65, "550 nm": 68, "633 nm": 68, "650 nm": 68}, "permittivity_at_633_nm": {"ε1": -12, "ε2": 34}, "interband_ε2": {"0.5 eV": 66, "0.75 eV": 57, "1 eV": 46, "1.25 eV": 53, "1.5 eV": 52, "2 eV": 32, "3 eV": 15, "5 eV": 4.5}, "plasmonic_quality_−ε1/ε2_at_633_nm": 0.35, "colour_CIELAB": {"L*": 86, "a*": 1, "b*": 2, "C*": 2}, "sunlight_absorbed_by_an_opaque_piece_percent": 33, "daylight_through_a_10_nm_film_percent": 15, "absorption_of_a_small_sphere_in_water_um2_per_um3": {"400 to 700 nm": 11, "700 to 1350 nm": 2.8}, "mean_interband_ε2_from_800_to_2500_nm": 54}, "structure": {"cell": {"a": 9.643}, "sites": [["Sr", "2a", 0, 0, 0], ["Au", "8c", 0.25, 0.25, 0.25], ["Sn", "24g", 0, 0.1546, 0.3499]], "relaxed_in": "r²SCAN", "starting_structure": "a calculated one from the Alexandria database"}, "ground_state": {"method": "r²SCAN", "program": "dft", "energy_above_hull_meV_per_atom": 15, "magnetic_order": "none"}, "notes_on_the_results": {"notes": ["The mean ε₁ first rises through zero at 0.52 eV, but with an ε₂ of 70 that is too damped to count as a plasmon. The lowest zero that is sharp, or has little loss, is the plasmon at 12.58 eV.", "The mean ε₂ of the transitions between bands is already over 1 at 0.3 eV, the lowest energy that is looked at, so no onset is given. A clear window, in which it stays under 1 just above the plasmon, is looked for only where the plasmon lies under 5 eV.", "The absorption of a small sphere of it in water has no strong, clear peak between 0.5 and 5 eV, but rises to 100 μm² per μm³ by 5 eV. The sphere's plasmon needs ε₁ near −3.5 and a small ε₂."]}, "run_times": {"this_property": ["r²SCAN single point with independent-particle optics (17 atoms, 6×6×6 k-mesh, 258 bands, k·p interpolation between the k-points): 1.7 min on 4 vCPUs (AMD EPYC)."]}}